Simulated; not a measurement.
{"formula": "Nb2MnFe3", "space_group": "P6_3/mmc", "property": "plasma frequency and Fermi velocity", "method": {"name": "r²SCAN", "program": "The DFT code and BoltzTraP2 26.3.1", "known_error": "In our tests on 28 metals, its plasma frequencies missed the measured ones by 13% in the median and were mostly too high, most of all in the magnets Fe and FeSn, at 1.7 and 2.6 times the measured."}, "notes": ["BoltzTraP2 interpolated the bands from 280 irreducible k-points. The sums over the Fermi surface are at 300 K, without spin–orbit coupling. The plasma frequency is Drude's, unscreened. All electrons are taken to have one mean free path λ, which isn't calculated. Correlations that make electrons heavier are left out.", "These are the figures of the magnetic order that is given, and can change much with that order.", "The remaining notes are on the crystal's structure and ground state.", "r²SCAN puts the magnetic metals Cr, Fe and Co too low in energy beside many of their compounds, so one that has been made can seem unstable, most of all where that element is among its competing phases.", "r²SCAN can give a metal moments that are too large, or that the real one lacks, and can choose the wrong order."], "caution": "The crystal's structure or ground state is in some doubt; see the notes after the results.", "structure": {"cell": {"a": 4.862, "c": 8.062}, "sites": [["Nb", "4f", "1/3", "2/3", 0.0602], ["Mn", "2a", 0, 0, 0], ["Fe", "6h", 0.8302, 0.6604, 0.25]], "relaxed_in": "r²SCAN", "starting_structure": "a calculated one from the Open Quantum Materials Database"}, "values": {"plasma_frequency_eV": 2.25, "rms_fermi_velocity_1e5_m_per_s": 1.9, "resistivity_times_mean_free_path_1e-16_ohm_m2": 21.0, "lowest_plasma_frequency_eV": 1.78, "highest_plasma_frequency_eV": 2.45, "resistivity_times_mean_free_path_along_best_axis_1e-16_ohm_m2": 18.2, "resistivity_times_mean_free_path_along_worst_axis_1e-16_ohm_m2": 30.1, "spin_polarisation_of_current_percent": -12}, "ground_state": {"method": "r²SCAN", "program": "dft", "energy_above_hull_meV_per_atom": 36, "magnetic_order": "ferrimagnetic"}, "notes_on_the_results": {"notes": ["The plasma frequency is 2.45 eV in the ab plane and 1.78 along c, with a root mean square of 2.25.", "The resistivity times λ is 18.2 × 10⁻¹⁶ Ω m² in the ab plane and 30.1 along c, with a harmonic mean of 21.0.", "The mean plasma frequency is 1.49 eV for the majority spin and 1.68 eV for the minority spin, which add in squares. In these sums the two spins have 0.37 and 0.37 states per eV and atom, with root-mean-square velocities of 1.78 and 2.01 × 10⁵ m/s. With one relaxation time, the current's spin polarisation is 12%, in favour of the minority spin.", "The remaining notes are on the crystal's structure and ground state.", "In its magnetic order, a distortion shifts atoms by up to 0.05 Å, which is averaged out in the structure that is given."]}, "run_times": {"this_property": ["r²SCAN single point with band energies, 5 runs (12 atoms, 600 k-points, spin-polarised): from 20 s (bands at 56 k-points) to 82 s (bands at 320 k-points) on 16 vCPUs (AMD EPYC), summing to 4.2 min.", "BoltzTraP2, band interpolation and Boltzmann transport, 3 runs (12 atoms, 18 bands): from 6 s (120 irreducible k-points) to 7 s (280 irreducible k-points) on 4 vCPUs (Intel Xeon), summing to 20 s.", "Together these used 69 vCPU-minutes."]}}